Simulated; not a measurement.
{"reaction": "[Be(OMe)2]2 → 2 Be(OMe)2", "what": "Splitting the dimer of dimethoxoberyllium, in the gas", "ligands": {"OMe": "methoxo"}, "about": "Each species is calculated as one uncharged molecule in vacuum, in its lowest form found, whatever its form in a real solid, liquid or vapour. Molecules are chosen to fill series, and some have never been made.", "series": ["Splitting the dimer of M(OMe)2, in the gas", "Splitting the dimer of BeZ2, in the gas"], "method": {"program": "The DFT code, in Gaussian basis sets, with all electrons and scalar relativity (X2C).", "structures": "Shapes, conformers and spins were searched with the learned potential OrbMol-v2. The lowest few of each spin were then relaxed in PBE0-D3(BJ), which also gave the harmonic vibrations. That used x2c-TZVPPall on C and H, and the energies' basis on other atoms.", "energies": "Single points on those structures, each with a search for lower electronic states, in x2c-TZVPPall (quadruple zeta from K on) with added diffuse functions, and with no counterpoise correction. Open shells are unrestricted, and so is a singlet where that lowers it. Each species has the spin that is lowest in ωB97M-V, which is the main method. ωB97M(2) is a double hybrid.", "CCSD(T)": "On restricted Hartree–Fock orbitals, in x2c-TZVPPall, plus MP2's change on going to x2c-QZVPPall with added diffuse functions. Hf to Hg instead have cc-pwCVTZ-PP and cc-pwCVQZ-PP, with core potentials. The valence is correlated, with any shells just under it, and the rest is frozen. It isn't extrapolated to a complete basis.", "thermal_terms": "An ideal gas at 1 bar, of rigid rotors with PBE0-D3(BJ)'s unscaled harmonic vibrations. The entropy of modes under about 100 cm⁻¹ is damped by Grimme's formula. Only one conformer counts, so entropies and free energies of floppy molecules are rough. All the methods share these terms, and the spin–orbit shift.", "charges_and_bond_orders": "Intrinsic charges and spin populations come from the DFT code's own form of intrinsic atomic orbitals, and bond orders are Wiberg–Mayer indices in similar orbitals.", "spin_orbit_coupling": "Only degenerate radicals' first-order lowering is counted, from their PBE0 orbitals, or for a free atom from the DFT code's built-in PBE atom."}, "check_against_measurements": "This reaction counts as unchecked, as the check had too few cases like it. On 20 measured enthalpies of splitting dimers (halides of Li, Na, K, Al, Ga, In, Sn and Fe, and Al2Me6), ωB97M-V is off by a mean of 5 kJ/mol (3.1%), and passes the marks that were set beforehand.", "check_of_the_search": "Of 139 random reactions that were searched again, with 2.5 times the effort and other random starts, 0 of 263 species and 2 of 32 saddles came out over 4 kJ/mol lower. The largest fall in a barrier was 41 kJ/mol (13%). The reaction enthalpies moved by a mean of 0.1 kJ/mol (0.04%). That leaves out 1 whose repeat hadn't ended.", "products_less_reactants": {"enthalpy_at_298_K_kJ_per_mol": {"ωB97M-V": 232.4, "PBE0-D3(BJ)": 237.1, "r²SCAN-D4": 238.5, "ωB97M(2)": 235.8, "CCSD(T)": 240.6}, "agreement": "The 5 values agree on its sign. They span 8 kJ/mol, or 3% of ωB97M-V's.", "its_parts_kJ_per_mol": {"ωB97M-V electronic energy": 240.5, "spin–orbit shift": 0.0, "PBE0-D3(BJ) zero-point energy": -13.2, "heating to 298 K": 5.2}, "PBE0-D3(BJ)_entropy_at_298_K_J_per_mol_K": 231, "ωB97M-V_Gibbs_energy_at_1_bar_kJ_per_mol": {"298 K": 164, "500 K": 118, "700 K": 74}, "D3(BJ)_dispersion's_part_of_PBE0's_value_kJ_per_mol": 16.1}, "ceilings_on_the_rate": {"method": "A rough ceiling, as no path was searched: the equilibrium constant, times the rate at which the two products would rejoin if every collision of hard spheres 5 Å across did so, and at most kT/h. A barrier to rejoining, a change of spin or the need to line up makes the real rate lower, perhaps by powers of ten. It's the forward rate alone, in the high-pressure limit, so a small molecule at a reactor's pressure can be far slower, and a surface far faster. The rates aren't checked against measurements, and an error of 10 kJ/mol changes one 8-fold at 300 °C. The methods share their entropies, whose error can be tenfold too, and isn't in the spread.", "200 °C": {"log10_of_the_rate_per_s": {"ωB97M-V": -4.2, "PBE0-D3(BJ)": -4.7, "r²SCAN-D4": -4.9, "ωB97M(2)": -4.6, "CCSD(T)": -5.1}, "spread_across_methods_in_powers_of_ten": 0.9, "in_ωB97M-V": {"set_by": "the products' parting", "ΔH_kJ_per_mol": 231, "log10_of_the_prefactor_of_exp(−ΔH/RT)_per_s": 21.3}}, "300 °C": {"log10_of_the_rate_per_s": {"ωB97M-V": 0.2, "PBE0-D3(BJ)": -0.2, "r²SCAN-D4": -0.4, "ωB97M(2)": -0.1, "CCSD(T)": -0.5}, "spread_across_methods_in_powers_of_ten": 0.7, "in_ωB97M-V": {"set_by": "the products' parting", "ΔH_kJ_per_mol": 230, "log10_of_the_prefactor_of_exp(−ΔH/RT)_per_s": 21.1}}, "400 °C": {"log10_of_the_rate_per_s": {"ωB97M-V": 3.2, "PBE0-D3(BJ)": 2.9, "r²SCAN-D4": 2.8, "ωB97M(2)": 3.0, "CCSD(T)": 2.6}, "spread_across_methods_in_powers_of_ten": 0.6, "in_ωB97M-V": {"set_by": "the products' parting", "ΔH_kJ_per_mol": 229, "log10_of_the_prefactor_of_exp(−ΔH/RT)_per_s": 21.0}}}, "species": [{"species": "[Be(OMe)2]2", "name": "dimethoxoberyllium dimer", "formula": "C4H12Be2O4", "spin": "singlet", "starts_relaxed": {"by the learned potential": 72, "by DFT, until clearly higher": 1}, "in_PBE0-D3(BJ)": {"bonds_to_the_centre": [{"ligand": "OMe", "count": 2, "distances_Å": {"Be–O": 1.446}, "bond_order": 0.41, "relaxed_force_constant_N_per_m": 429, "ligand's_intrinsic_charge_e": -0.84}, {"ligand": "OMe", "count": 2, "binds": "bridging", "distances_Å": {"Be–O": [1.575, 1.576]}, "sum_of_those_bonds'_orders": 0.47, "ligand's_intrinsic_charge_e": -0.79}], "angles_degrees": {"O–Be–O": [91, 130, 139]}, "distance_between_the_centres_Å": 2.207, "bond_order_between_the_centres": 0.0, "centre's_charge_e": {"intrinsic": 1.63, "Bader": 1.73}, "dipole_moment_D": 0.01, "highest_filled_level_eV": -7.3, "orbital_gap_eV": 6.99, "zero_point_energy_kJ_per_mol": 461.5, "entropy_at_298_K_J_per_mol_K": 502, "strongest_harmonic_infrared_bands_[cm⁻¹,km/mol]": [[845, 183], [1189, 834], [1319, 1290], [2976, 196], [3035, 290]], "atoms_Å": "Be 0.000 0.000 0.000; C 1.087 1.662 1.649; O 0.987 0.467 0.947; H 2.028 2.172 1.412; H 0.270 2.363 1.428; H 1.078 1.478 2.729; C -2.526 -2.523 -3.084; O -2.421 -1.325 -2.390; H -3.450 -3.048 -2.815; H -2.555 -2.344 -4.165; H -1.691 -3.211 -2.889; Be -1.426 -0.852 -1.454; C -2.134 1.662 -0.630; O -1.327 0.515 -0.674; H -2.983 1.536 -1.304; H -1.564 2.540 -0.940; H -2.509 1.825 0.383; C 0.701 -2.520 -0.813; O -0.095 -1.364 -0.785; H 1.074 -2.701 -1.823; H 0.122 -3.388 -0.492; H 1.550 -2.394 -0.140"}}, {"species": "Be(OMe)2", "name": "dimethoxoberyllium", "formula": "C2H6BeO2", "spin": "singlet", "starts_relaxed": {"by the learned potential": 32, "by DFT, until clearly higher": 1}, "in_PBE0-D3(BJ)": {"bonds_to_the_centre": [{"ligand": "OMe", "count": 2, "distances_Å": {"Be–O": 1.405}, "bond_order": 0.43, "relaxed_force_constant_N_per_m": 385, "ligand's_intrinsic_charge_e": -0.83}], "angles_degrees": {"O–Be–O": [177]}, "centre's_charge_e": {"intrinsic": 1.67, "Bader": 1.73}, "dipole_moment_D": 0.55, "highest_filled_level_eV": -7.72, "orbital_gap_eV": 7.44, "zero_point_energy_kJ_per_mol": 224.1, "entropy_at_298_K_J_per_mol_K": 366, "strongest_harmonic_infrared_bands_[cm⁻¹,km/mol]": [[332, 95], [348, 101], [1467, 317], [1631, 1017], [3004, 200]], "atoms_Å": "Be 0.000 0.000 0.000; C -1.630 2.030 0.720; O -0.706 1.002 0.687; H -1.373 2.743 1.510; H -1.668 2.578 -0.228; H -2.635 1.647 0.930; C 1.844 -1.725 -0.944; O 0.672 -1.048 -0.655; H 2.537 -1.101 -1.520; H 1.624 -2.617 -1.537; H 2.359 -2.047 -0.032"}}], "notes_on_the_results": {"remarks": ["The dimer is bridged by 2 OMe."]}, "run_times": ["search over shapes, conformers and spins, with the learned potential OrbMol-v2, 2 runs (11 to 22 atoms): 33 to 421 s each on 4 vCPUs (AMD EPYC).", "PBE0-D3(BJ) relaxations and vibrations, in the DFT code (22 atoms): 185 s on 8 vCPUs (AMD EPYC).", "single points in four functionals, with PBE0's charges and bond orders, in the DFT code (22 atoms): 69 s on 8 vCPUs (AMD EPYC).", "PBE0-D3(BJ) relaxations and vibrations, in the DFT code (11 atoms): 68 s on 4 vCPUs (AMD EPYC).", "single points in four functionals, with PBE0's charges and bond orders, in the DFT code (11 atoms): 49 s on 4 vCPUs (AMD EPYC).", "CCSD(T) in a triple-zeta basis, and MP2 in a quadruple-zeta one, in the DFT code (22 atoms): 305 s on 32 vCPUs (AMD EPYC).", "CCSD(T) in a triple-zeta basis, and MP2 in a quadruple-zeta one, in the DFT code (11 atoms): 30 s on 8 vCPUs (AMD EPYC)."]}